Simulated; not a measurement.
{"formula": "Zr6Rh5Pd", "space_group": "Immm", "property": "Bader charges", "method": {"name": "r²SCAN, with Bader's analysis of the density", "program": "our DFT code", "known_error": "In our tests on over 100 crystals, our DFT code's and VASP's mean charges of an element differed by 0.01 e in the median, and by about 0.3 e at most, in perchlorates, where our DFT code's match a calculation with all the electrons."}, "notes": ["Sites are numbered by element in the order of the structure's list, and are given only where an element's atoms differ by 0.05 e or more.", "A Bader charge is not an oxidation state: in a salt it's usually smaller, and in an alloy it also counts how the atoms share the space.", "Our own script averages the atoms' charges, and gives any maximum of the density on a bond between two like atoms of a non-metal or metalloid to those atoms.", "Electrons between the atoms, as in an electride, count as an atom's unless the density has a maximum there."], "structure": {"cell": {"a": 4.619, "b": 6.636, "c": 13.971}, "sites": [["Zr", "4g", 0, 0.2495, 0], ["Zr", "8l", 0, 0.249, 0.3325], ["Rh", "2b", 0, 0.5, 0.5], ["Rh", "4i", 0, 0, 0.1611], ["Rh", "4j", 0.5, 0, 0.3245], ["Pd", "2c", 0.5, 0.5, 0]], "relaxed_in": "r²SCAN", "starting_structure": "a calculated one from the Alexandria database"}, "values": {"mean_charges_e": {"Zr": 1.57, "Rh": -1.6, "Pd": -1.45}, "charges_of_unlike_sites_e": {"Rh1": -1.58, "Rh2": -1.55, "Rh3": -1.65}, "mean_basin_volumes_Å3": {"Zr": 13.7, "Rh": 22.0, "Pd": 21.6}}, "ground_state": {"method": "r²SCAN", "program": "our DFT code", "energy_above_hull_meV_per_atom": 79, "magnetic_order": "none"}, "run_times": {"this_property": ["Our DFT code, r²SCAN single point with Bader charges (12 atoms, 432 k-points): 30 s on 16 vCPUs (Intel Xeon)."]}}